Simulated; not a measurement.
{"formula": "Ca2InN", "space_group": "Cmcm", "property": "Bader charges", "method": {"name": "r²SCAN, with Bader's analysis of the density", "program": "our DFT code", "known_error": "In our tests on over 100 crystals, our DFT code's and VASP's mean charges of an element differed by 0.01 e in the median, and by about 0.3 e at most, in perchlorates, where our DFT code's match a calculation with all the electrons."}, "notes": ["A Bader charge is not an oxidation state: in a salt it's usually smaller, and in an alloy it also counts how the atoms share the space.", "Our own script averages the atoms' charges, and gives any maximum of the density on a bond between two like atoms of a non-metal or metalloid to those atoms.", "Electrons between the atoms, as in an electride, count as an atom's unless the density has a maximum there."], "structure": {"cell": {"a": 3.485, "b": 20.296, "c": 4.971}, "sites": [["Ca", "4c", 0, 0.1216, 0.25], ["Ca", "4c", 0, 0.281, 0.25], ["In", "4c", 0, 0.4618, 0.25], ["N", "4c", 0, 0.6995, 0.25]], "relaxed_in": "r²SCAN", "starting_structure": "a measured one from the Crystallography Open Database"}, "values": {"mean_charges_e": {"Ca": 1.37, "In": -0.74, "N": -2.0}, "mean_basin_volumes_Å3": {"Ca": 14.5, "In": 38.1, "N": 20.7}}, "ground_state": {"method": "r²SCAN", "program": "our DFT code", "energy_above_hull_meV_per_atom": 0, "magnetic_order": "none"}, "run_times": {"this_property": ["Our DFT code, r²SCAN single point with Bader charges (8 atoms, 560 k-points): 19 s on 4 vCPUs (AMD EPYC)."]}}